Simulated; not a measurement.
{"formula": "Sc3RhC4", "space_group": "Immm", "property": "surface energy and work function", "of": {"face": "(1 1 2)", "termination": "C, with Sc at 0.70 Å beneath it as cut"}, "method": {"name": "r²SCAN on a slab", "program": "dft", "known_error": "In our r²SCAN tests, work functions were 0.2 eV too low on average and up to 0.7 (37 faces of 16 crystals), and five elements' mean surface energies within 21% of measurement; compounds' are untested."}, "notes": ["The surface stress is rough: in our test on one face of a metal, it went from 0.8 to 1.9 N/m with the mesh and the thickness.", "The cut breaks 21.3 Sc–C (2.39 to 2.42 Å), 18.7 Sc–Sc (3.18 to 3.40 Å), 10.7 Sc–Rh (2.81 to 2.87 Å) and 5.3 Rh–C (2.18 Å) bonds per nm², for the two new faces together.", "The slab is bare and stoichiometric. A learned potential (PET-OMat) chose its cut and starting positions, from which r²SCAN relaxed it. A reconstruction may have been missed, and no other thickness was tried.", "The remaining notes are on the crystal's structure and ground state.", "A measured crystal that otherwise matches it is reported with a distortion to a lower symmetry, which the calculated one lacks."], "values": {"surface_energy_J_per_m2": 1.54, "work_function_eV": 3.53, "tensile_surface_stress_averaged_over_directions_N_per_m": 1.0, "outer_atoms_move_out_from_slab_middle_A": {"C": -0.35}}, "structure": {"cell": {"a": 3.396, "b": 4.471, "c": 12.209}, "sites": [["Sc", "2a", 0, 0, 0], ["Sc", "4j", 0.5, 0, 0.3109], ["Rh", "2c", 0.5, 0.5, 0], ["C", "8l", 0, 0.3393, 0.3713]], "relaxed_in": "r²SCAN", "starting_structure": "a calculated one from the Materials Project", "slab": {"atoms": 40, "thickness_A": 12.4, "surface_cell": {"a": 5.61, "b": 6.72, "gamma": 96.4}}}, "ground_state": {"method": "r²SCAN", "program": "dft", "energy_above_hull_meV_per_atom": 0, "magnetic_order": "none"}, "run_times": {"this_property": ["The learned potential PET-OMat, first guess at the structure, which DFT may not use (8 atoms): 9 s on 4 vCPUs (AMD EPYC).", "The learned potential PET-OMat, screening and relaxations of candidate slabs, 3 runs (at most 112 atoms): from 45 s (1 face) to 4.1 min (15 faces) on 16 vCPUs, summing to 5.7 min.", "r²SCAN relaxation in a fixed cell, 3 runs (cell with vacuum): from 25 s (24 atoms, 99 k-points, 6 steps) to 68 s (40 atoms, 42 k-points, 7 steps) on 16 vCPUs (AMD EPYC), summing to 2.5 min.", "r²SCAN single point, 6 runs: from 23 s (8 atoms, 2,288 k-points) to 58 s (8 atoms, 2,535 k-points) on 16 vCPUs (AMD EPYC), summing to 4.0 min.", "Together these used 3.3 vCPU-hours.", "These runs were for 3 cuts of its faces together."]}}